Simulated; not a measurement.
{"formula": "YbPdCu4", "space_group": "F-43m", "property": "optical response and colour of a metal", "method": {"name": "r²SCAN", "program": "dft", "known_error": "In our tests on 21 metals, its reflectance near 633 nm missed the measured one by 4 percentage points in the median, but by 19 to 28 in copper, TiN and AuAl₂, and in an earlier test by 38 in VN."}, "notes": ["The spectrum is that of independent particles, without local fields or spin–orbit coupling. The free electrons' damping isn't calculated, but taken as 0.1 eV. The transitions between bands are smeared by 0.1 eV, and their lifetimes, which would smooth peaks and dips, are left out.", "A reflectance is a flat surface's at normal incidence, and the colour is that of its mirror reflection in daylight. They and ε are means over polarisations. The film is free-standing and has that mean ε, and the sunlight is AM1.5G. The sphere is far smaller than the wavelength, and a value for a range is a mean over photon energy.", "r²SCAN puts the filled d bands of Cu too high, so any transitions from them begin too low, in a true metal by some tenths of an eV. Correlation, which makes the electrons of a narrow f band heavier, is left out, so the real plasma energies are probably lower. r²SCAN misplaces the f levels of Yb, so the transitions from or to them are unreliable.", "The lowest plasmon is taken as the first energy at which ε₁ rises through zero with an ε₂ under 2, or under 5 if that zero is sharp. The strongest peak of energy loss can lie far higher. Over 8 eV ε₁ often grazes zero, so the plasmon can be many eV wide, and another zero could have counted. Its energy hasn't been tested against measurement.", "The remaining notes are on the crystal's structure and ground state.", "A real form can lie above another if it is made at high pressure or temperature. DFT can also misrank two forms, as r²SCAN puts rutile above anatase, and hcp Co above bcc.", "r²SCAN binds trivalent Yb too weakly, by about 0.6 eV for each Yb atom beyond its usual error, and divalent YbCl₂ by 0.4, in our tests against measurement. It also puts Yb's filled 4f levels too high, which narrows the gap of a compound of divalent Yb or closes it."], "caution": "The crystal's structure or ground state is in some doubt; see the notes after the results.", "values": {"unscreened_plasma_energy_of_free_electrons_eV": 4.05, "lowest_plasmon_eV": 9.4, "interband_onset_eV": null, "reflectance_percent": {"450 nm": 51, "550 nm": 58, "633 nm": 59, "650 nm": 61}, "permittivity_at_633_nm": {"ε1": -6.7, "ε2": 14}, "interband_ε2": {"0.5 eV": 138, "0.75 eV": 48, "1 eV": 42, "1.25 eV": 51, "1.5 eV": 24, "2 eV": 14, "3 eV": 11, "5 eV": 6.5}, "plasmonic_quality_−ε1/ε2_at_633_nm": 0.47, "colour_CIELAB": {"L*": 81, "a*": -2, "b*": 6, "C*": 6}, "sunlight_absorbed_by_an_opaque_piece_percent": 34, "daylight_through_a_10_nm_film_percent": 30, "absorption_of_a_small_sphere_in_water_um2_per_um3": {"400 to 700 nm": 21, "700 to 1350 nm": 3.8}, "mean_interband_ε2_from_800_to_2500_nm": 54}, "structure": {"cell": {"a": 6.989}, "sites": [["Yb", "4a", 0, 0, 0], ["Pd", "4c", 0.25, 0.25, 0.25], ["Cu", "16e", 0.6242, 0.6242, 0.6242]], "relaxed_in": "r²SCAN", "starting_structure": "a calculated one from the Materials Project"}, "ground_state": {"method": "r²SCAN", "program": "dft", "energy_above_hull_meV_per_atom": 14, "magnetic_order": "none"}, "notes_on_the_results": {"notes": ["The mean ε₁ first rises through zero at 0.33 eV, but with an ε₂ of 114 that is too damped to count as a plasmon. The lowest zero that is sharp, or has little loss, is the plasmon at 9.40 eV.", "Up to 8 eV, the mean ε₂ of the transitions between bands has local peaks of 137 at 0.5 eV, 58 at 1.2 eV and 8.2 at 5.3 eV. It is already over 1 at 0.3 eV, the lowest energy that is looked at, so no onset is given. A clear window, in which it stays under 1 just above the plasmon, is looked for only where the plasmon lies under 5 eV.", "Between 0.5 and 5 eV, a small sphere of it in water absorbs with its most prominent peak at 4.08 eV, where its cross-section for each volume is 88 μm² per μm³ and ε is −2.1 + 4.5i. The sphere's plasmon needs ε₁ near −3.5 and a small ε₂.", "The remaining notes are on the crystal's structure and ground state.", "The crystal lies 14 meV per atom above another structure of this formula, one built by analogy with a form of CeCu₄Ga, in space group Cmmm.", "Spin–orbit coupling takes the ground state's density of states at the Fermi level from 0.46 to 1.04 per eV per atom. So large a change may come from a sharp peak, and is then unreliable."]}, "run_times": {"this_property": ["r²SCAN single point with independent-particle optics (6 atoms, 9×9×9 k-mesh, 37 empty bands): 5.7 min on 4 vCPUs (AMD EPYC)."]}}